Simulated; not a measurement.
{"formula": "Sc4Zr2Sn3N3", "space_group": "C2/c", "property": "plasma frequency and Fermi velocity", "method": {"name": "r²SCAN", "program": "The DFT code and BoltzTraP2 26.3.1", "known_error": "In our tests on 28 metals, its plasma frequencies missed the measured ones by 13% in the median and were mostly too high, most of all in the magnets Fe and FeSn, at 1.7 and 2.6 times the measured."}, "notes": ["BoltzTraP2 interpolated the bands from 8807 irreducible k-points. The sums over the Fermi surface are at 300 K, without spin–orbit coupling. The plasma frequency is Drude's, unscreened. All electrons are taken to have one mean free path λ, which isn't calculated. Correlations that make electrons heavier are left out."], "caution": "Some of these results are doubtful; see the notes after them.", "values": {"plasma_frequency_eV": 3.84, "rms_fermi_velocity_1e5_m_per_s": 5.37, "resistivity_times_mean_free_path_1e-16_ohm_m2": 19.7, "lowest_plasma_frequency_eV": 2.32, "highest_plasma_frequency_eV": 4.43, "resistivity_times_mean_free_path_along_best_axis_1e-16_ohm_m2": 15.9, "resistivity_times_mean_free_path_along_worst_axis_1e-16_ohm_m2": 38.2}, "structure": {"cell": {"a": 9.926, "b": 5.736, "c": 14.776, "beta": 102.9}, "sites": [["Sc", "8f", 0.1108, 0.0809, 0.0825], ["Sc", "8f", 0.2215, 0.0847, 0.4175], ["Zr", "8f", 0.0567, 0.4163, 0.9182], ["Sn", "4e", 0, 0.9154, 0.25], ["Sn", "8f", 0.166, 0.4171, 0.2498], ["N", "4c", 0.25, 0.25, 0], ["N", "8f", 0.0842, 0.2473, 0.5]], "relaxed_in": "r²SCAN", "starting_structure": "a calculated one from the Open Quantum Materials Database"}, "ground_state": {"method": "r²SCAN", "program": "dft", "energy_above_hull_meV_per_atom": 59, "magnetic_order": "none"}, "notes_on_the_results": {"notes": ["The plasma frequency is 4.43 eV along b, 4.38 along a and 2.32 normal to the ab plane, with a root mean square of 3.84. On their own k-mesh, these sums have 0.33 states per eV and atom at the Fermi level.", "The resistivity times λ is 15.9 × 10⁻¹⁶ Ω m² along b, 15.9 along a and 38.2 normal to the ab plane, with a harmonic mean of 19.7.", "These figures aren't quite converged: between the two densest k-meshes that were used, the lowest, the middle and the highest plasma frequency differ by 0.12, 0.06 and 0.06 eV, and their root mean square by 2%."]}, "run_times": {"this_property": ["r²SCAN single point with band energies, 20 runs (24 atoms, 120 k-points): from 19 s (bands at 57 k-points) to 5.2 min (bands at 1,101 k-points) on 16 vCPUs, summing to 46 min.", "BoltzTraP2, band interpolation and Boltzmann transport, 5 runs (24 atoms, 8 bands): from 4 s (57 irreducible k-points) to 43 s (2,913 irreducible k-points) on 4 vCPUs (AMD EPYC), summing to 67 s.", "BoltzTraP2, band interpolation and Boltzmann transport (24 atoms, 8 bands, 8,807 irreducible k-points): 4.2 min on 32 vCPUs (AMD EPYC).", "Together these used 15 vCPU-hours."]}}